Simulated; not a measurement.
{"formula": "Ba2CaNpS6", "space_group": "P2_1/c", "property": "Bader charges", "method": {"name": "r²SCAN+rVV10, with Bader's analysis of the density", "program": "our DFT code", "known_error": "In our tests on over 100 crystals, our DFT code's and VASP's mean charges of an element differed by 0.01 e in the median, and by about 0.3 e at most, in perchlorates, where our DFT code's match a calculation with all the electrons."}, "notes": ["A Bader charge is not an oxidation state: in a salt it's usually smaller, and in an alloy it also counts how the atoms share the space.", "Our own script averages the atoms' charges, and gives any maximum of the density on a bond between two like atoms of a non-metal or metalloid to those atoms.", "The values leave out spin–orbit coupling.", "The remaining notes are on the crystal's structure and ground state.", "A partly filled 5f shell has several states in r²SCAN, and a calculation can end in one that is up to 0.1 eV per atom above the lowest, with another gap and another ranking of the magnetic orders.", "The ground state's moments on neptunium are the spins alone, without the orbital moments that spin–orbit coupling brings. The real moments on neptunium, and their order, may be quite different, or they may vanish.", "r²SCAN puts the filled 5f levels of neptunium too high and the empty ones too low, so the real gap may be much wider than r²SCAN's.", "r²SCAN+rVV10 can choose the wrong magnetic order, or give one to a crystal that really has none."], "structure": {"cell": {"a": 7.12, "b": 7.409, "c": 12.477, "beta": 124.84}, "sites": [["Ba", "4e", 0.2658, 0.0636, 0.7492], ["Ca", "2a", 0, 0, 0], ["Np", "2d", 0.5, 0, 0.5], ["S", "4e", 0.1781, 0.0166, 0.2608], ["S", "4e", 0.2527, 0.69, 0.0418], ["S", "4e", 0.3561, 0.2136, 0.0436]], "relaxed_in": "r²SCAN+rVV10", "starting_structure": "a calculated one from the Alexandria database"}, "values": {"mean_charges_e": {"Ba": 1.53, "Ca": 1.5, "Np": 2.03, "S": -1.1}, "mean_basin_volumes_Å3": {"Ba": 27.2, "Ca": 12.9, "Np": 16.9, "S": 31.0}}, "ground_state": {"method": "r²SCAN+rVV10", "program": "our DFT code", "energy_above_hull_meV_per_atom": 84, "magnetic_order": "antiferromagnetic"}, "run_times": {"this_property": ["Our DFT code, r²SCAN+rVV10 single point with Bader charges (40 atoms, 36 k-points, spin-polarised): 2.9 min on 16 vCPUs (Intel Xeon)."]}}